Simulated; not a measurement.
{"formula": "CrAsS3", "space_group": "Pnma", "property": "magnetic ordering temperature, exchange couplings and magnons", "method": {"name": "r²SCAN+rVV10 fit to collinear orders' energies, with a classical Monte Carlo", "program": "The DFT code and UppASD 6.0.2", "known_error": "On insulators in our tests, it came within a quarter of the measured ordering temperature for 8 of 17, and was mostly too high."}, "notes": ["These values belong to the calculated collinear order, which may well not be the real one, and another order would have others.", "The couplings are from the energies of collinear orders, with the relaxed crystal held. 12 runs were made, in cells of up to 40 atoms. The k-meshes have 16 to 32 points.", "The magnons are from linear spin-wave theory without anisotropy.", "The Curie–Weiss temperature is much rougher than an ordering temperature, and can have the wrong sign where couplings compete.", "A coupling's neighbours are the number of such pairs that an atom of its first site has, on average.", "With the same couplings, quantum spins S would have mean-field and Curie–Weiss temperatures (S + 1)/S times as large as these classical ones.", "For Cr, Mn, Fe and Ni, r²SCAN's couplings are about 1.2 to 2.2 times too strong (judging by Alaei et al., arXiv:2504.15764). Classical spins order too low, which partly hides that in the temperature.", "The remaining notes are on the crystal's structure and ground state.", "Without a U, the gap in r²SCAN+rVV10 of a compound with moments on an open d shell can be several times too narrow.", "r²SCAN+rVV10 can choose the wrong magnetic order, or give one to a crystal that really has none."], "caution": "Some of these results are doubtful; see the notes after them.", "values": {"neel_temperature_K": 92, "mean_field_temperature_K": 215, "curie_weiss_temperature_K": -69, "model_keeps_the_order": true, "magnon_bandwidth_meV": 47, "fastest_magnon_speed_km_per_s": 11, "slowest_magnon_speed_km_per_s": 5.1, "mean_spins_with_what_they_induce_μB": {"Cr": 3.0}, "chief_couplings": [{"pair": "Cr–Cr", "distance_Å": 3.28, "neighbours": 2, "spins": "opposed", "J_meV": -18.4}, {"pair": "Cr–Cr", "distance_Å": 3.48, "neighbours": 2, "spins": "parallel", "J_meV": 7.4}, {"pair": "Cr–Cr", "distance_Å": 6.87, "neighbours": 4, "spins": "parallel", "J_meV": 1.0}]}, "structure": {"cell": {"a": 8.727, "b": 3.484, "c": 12.791}, "sites": [["Cr", "4c", 0.1461, 0.25, 0.0436], ["As", "4c", 0.05, 0.25, 0.6484], ["S", "4c", 0.006, 0.25, 0.887], ["S", "4c", 0.1729, 0.25, 0.4882], ["S", "4c", 0.2898, 0.25, 0.2061]], "relaxed_in": "r²SCAN+rVV10", "starting_structure": "a calculated one from the Alexandria database"}, "ground_state": {"method": "r²SCAN+rVV10", "program": "dft", "energy_above_hull_meV_per_atom": 2, "magnetic_order": "antiferromagnetic", "kind_of_order_is_decided_in_this_method": false}, "notes_on_the_results": {"notes": ["They are fitted to E = −Σ J e·e over pairs of unit vectors, so a positive J favours parallel spins. There are 5 couplings, out to 6.9 Å, which take in those of longer bonds. Of the couplings, 2 are too small to tell from none, and taken as none. The fit has no separate term for one bond within that reach, at 5.92 Å, so its coupling is either missing or taken in by others. The model lacks a coupling between spins two steps apart along a row of neighbours, at 7.0 Å, which no order in a merely doubled cell can show. The fit misses the energies by 1.3 meV per spin, where those energies span 41 meV per spin. So large a misfit could hide weak couplings that matter, so the results are rough.", "All of one atom's couplings add up to: Cr +55.7 meV. In such a sum each counts as positive where it favours this order. In the model, parallel spins lie 37 meV per spin above this order, with the structure held.", "In the model this order is stable against every small turn, so no spiral, canting or other order lies lower. But the coupling that the model lacks, two steps along a row, can turn such an order into a spiral, and usually lowers the ordering temperature. So a spiral isn't ruled out for the crystal.", "Once relaxed, the crystal with parallel spins lies only 1.1 meV per spin above this order, which is far less than in the model. So that state has another structure or other moments, which the model leaves out.", "The remaining notes are on the crystal's structure and ground state.", "Against the structure on which the magnetic orders were first compared, the lowest one's relaxation strains the crystal by up to 2.1% and shifts atoms by up to 0.07 Å."]}, "run_times": {"this_property": ["r²SCAN+rVV10 single point, 3 runs (20 atoms, 32 k-points, spin-polarised): 24 to 31 s each on 4 vCPUs (AMD EPYC), summing to 84 s.", "r²SCAN+rVV10 single point, 9 runs (spin-polarised): from 9 s (20 atoms, 32 k-points) to 18 s (40 atoms, 18 k-points) on 16 vCPUs (AMD EPYC), summing to 2.0 min.", "UppASD, classical Heisenberg Monte Carlo temperature scan with the model's ground state and spin waves (4 spins and 16 couplings per cell, supercells of some thousands of spins): 17 s on 16 vCPUs (AMD EPYC).", "Together these used 42 vCPU-minutes."]}}